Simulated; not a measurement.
{"formula": "Ag8TiS6", "space_group": "Pna2_1", "property": "surface energy and band edges", "of": {"face": "(0 0 1)", "terminations": ["half a plane of Ag, with S at 0.45 Å beneath it as cut", "half a plane of Ag, with AgS at 0.65 Å beneath it as cut"]}, "method": {"name": "r²SCAN on a slab", "program": "dft"}, "notes": ["The cut leaves half of one plane on each side, and a face that ends in a whole plane can have very different values.", "The cut breaks 12.3 Ag–S (2.46 to 2.77 Å) bonds per nm², besides 8.8 Ag–Ag (2.96 to 3.18 Å) and 3.5 Ag–S (3.32 to 3.40 Å) contacts, for the two new faces together.", "The slab's two sides differ, so its energy and stress are their means, and any pair of numbers is in the order of the terminations.", "The slab is bare and stoichiometric. A learned potential (PET-OMat) chose its cut.", "The remaining notes are on the crystal's structure and ground state.", "r²SCAN puts Cu's and Ag's filled d levels too high, so such a compound's gap is typically 0.6 to 1.1 eV too narrow, and can close."], "caution": "Some of these results are doubtful; see the notes after them.", "structure": {"cell": {"a": 15.195, "b": 7.483, "c": 10.641}, "sites": [["Ag", "4a", 0.0153, 0.0061, 0], ["Ag", "4a", 0.0464, 0.2232, 0.2279], ["Ag", "4a", 0.0847, 0.6079, 0.5602], ["Ag", "4a", 0.0895, 0.5673, 0.9076], ["Ag", "4a", 0.1268, 0.2295, 0.7587], ["Ag", "4a", 0.2281, 1.0107, 0.9452], ["Ag", "4a", 0.2282, 0.8816, 0.5591], ["Ag", "4a", 0.2377, 0.5537, 0.7284], ["Ti", "4a", 0.1251, 0.7412, 0.2327], ["S", "4a", 0.0024, 0.7176, 0.1099], ["S", "4a", 0.1272, -0.0155, 0.3631], ["S", "4a", 0.1241, 0.8027, 0.7478], ["S", "4a", 0.1192, 0.2623, -0.0038], ["S", "4a", 0.121, 0.4856, 0.347], ["S", "4a", 0.2448, 0.7399, 0.1023]], "relaxed_in": "r²SCAN", "starting_structure": "a measured one from the Crystallography Open Database", "slab": {"atoms": 120, "thickness_A": 21.3, "surface_cell": {"a": 7.48, "b": 15.19, "gamma": 90.0}}}, "values": {"mean_surface_energy_J_per_m2": null, "ionisation_energy_eV": null, "electron_affinity_eV": null}, "ground_state": {"method": "r²SCAN", "program": "dft", "energy_above_hull_meV_per_atom": 4, "magnetic_order": "none"}, "notes_on_the_results": {"notes": ["As cut, the slab has an electric field inside, from a polar cut or from charge that passes between its sides, and it wasn't relaxed. Another termination of this face needn't have one. Such a field tilts a slab's levels, and makes its energy depend on its thickness. So its figures are unreliable, and none is given as a value.", "The remaining notes are on the crystal's structure and ground state.", "The crystal's relaxation moved far from the starting structure."], "on_the_method": {"known_error": "None applies, since it gives no value."}}, "run_times": {"this_property": ["The learned potential PET-OMat, first guess at the structure, which DFT may not use (60 atoms): 23 s on 4 vCPUs (AMD EPYC).", "The learned potential PET-OMat, screening and relaxations of candidate slabs, 5 runs: from 3.3 min (at most 128 atoms, 1 face) to 16 min (at most 128 atoms, 9 faces) on 16 vCPUs, summing to 37 min.", "r²SCAN relaxation in a fixed cell, 4 runs (cell with vacuum): from 2.3 min (60 atoms, 9 k-points, 10 steps) to 5.9 min (120 atoms, 6 k-points, 9 steps) on 16 vCPUs, summing to 14 min.", "r²SCAN single point, 15 runs: from 45 s (60 atoms, 30 k-points) to 15 min (120 atoms, 32 k-points, cell with vacuum) on 16 vCPUs, summing to 63 min.", "r²SCAN single point (180 atoms, 24 k-points, cell with vacuum): 26 min on 32 vCPUs (Intel Xeon).", "r²SCAN single point with band energies, 2 runs (60 atoms, bands at 1 k-point): 17 s (12 k-points) and 30 s (16 k-points) on 16 vCPUs (AMD EPYC).", "HSE06 single point with band energies (60 atoms, 4 k-points, bands at 1 k-point): 70 s on 32 vCPUs (AMD EPYC).", "Together these used 45 vCPU-hours.", "These runs were for 7 cuts of its faces together."]}}